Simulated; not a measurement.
{"formula": "Ta4GeSiC2", "space_group": "P-6m2", "property": "electric field gradients and quadrupole couplings", "method": {"name": "r²SCAN", "program": "dft", "known_error": "In our tests on 74 crystals, 83 quadrupole couplings of various elements lay typically 10% from the measured ones, and within 25% four times in five, though small ones can be far off."}, "notes": ["The gradients are for atoms at rest. Vzz is the tensor's principal value of largest size. A coupling is the size of eQVzz/h, for the isotope's tabulated quadrupole moment Q (Stone, IAEA, INDC(NDS)-0833, 2021). A site's number counts its element's sites in the structure's order.", "Spin–orbit coupling is left out, which can move the gradients at and beside Ta. In our tests it moved some heavy elements' by next to nothing, and Bi's in Bi₂Se₃ by over half."], "caution": "Some of these results are doubtful; see the notes after them.", "values": {"sites": {"Ta1": {"Vzz_1e21_V_per_m2": -1.42, "asymmetry": 0.0, "isotope": "181Ta", "quadrupole_coupling_size_MHz": 109, "highest_NQR_line_MHz": 23.3}, "Ta2": {"Vzz_1e21_V_per_m2": 0.69, "asymmetry": 0.0, "isotope": "181Ta", "quadrupole_coupling_size_MHz": 52.8, "highest_NQR_line_MHz": 11.3}, "Ge": {"Vzz_1e21_V_per_m2": -11.1, "asymmetry": 0.0, "Vzz_axis": "along c", "isotope": "73Ge", "quadrupole_coupling_size_MHz": 52.7, "highest_NQR_line_MHz": 8.78}, "Si": {"Vzz_1e21_V_per_m2": -4.25, "asymmetry": 0.0}, "C": {"Vzz_1e21_V_per_m2": -0.04, "asymmetry": 0.0}}}, "structure": {"cell": {"a": 3.24, "c": 12.268}, "sites": [["Ta", "2g", 0, 0, 0.3486], ["Ta", "2h", "1/3", "2/3", 0.158], ["Ge", "1a", 0, 0, 0], ["Si", "1d", "1/3", "2/3", 0.5], ["C", "2i", "2/3", "1/3", 0.2522]], "relaxed_in": "r²SCAN", "starting_structure": "a calculated one from the Open Quantum Materials Database"}, "ground_state": {"method": "r²SCAN", "program": "dft", "energy_above_hull_meV_per_atom": 59, "magnetic_order": "none"}, "notes_on_the_results": {"notes": ["By Löwdin's projections, Ge's p orbital along the axis of Vzz holds 1.15 electrons, and the two across it 0.92 each on average. These counts move charge from anions to cations, so they compare only between sites with like neighbours, and to about 0.03 electron. In our tests such counts followed large changes of a gradient, but not always those of about 10%.", "At Ta1, Ta2, Si and C, a coarser mesh of k-points may change the gradient by up to a quarter, or by 0.04 × 10²¹ V/m² where it is small."]}, "run_times": {"this_property": ["r²SCAN single point with electric field gradients (8 atoms, 4,375 k-points): 14 s on 16 vCPUs (AMD EPYC).", "r²SCAN single point with electric field gradients (8 atoms, 2,400 k-points): 31 s on 4 vCPUs (AMD EPYC).", "r²SCAN single point (8 atoms, 900 k-points): 22 s on 4 vCPUs (AMD EPYC).", "Together these used 7.3 vCPU-minutes."]}}